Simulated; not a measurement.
{"formula": "Y4Co4Ga", "space_group": "C2/m", "property": "phonon-limited electrical resistivity", "method": {"name": "An attempt at harmonic phonons and their coupling to each spin's electrons by linear response in PBEsol, without spin–orbit coupling", "program": "dft", "known_error": "It leaves out magnons and disorder of the spins, and in our tests it gave 0.24 to 0.79 times the measured resistivities of seven magnets that are ordered at 300 K, and Fe's current a polarisation of 21%, against 77% measured in a film (arXiv:2412.20531)."}, "notes": ["It's in PBEsol since we don't run r²SCAN's linear response on magnets.", "The remaining notes are on the crystal's structure and ground state.", "r²SCAN puts the magnetic metals Cr, Fe and Co too low in energy beside many of their compounds, so one that has been made can seem unstable, most of all where that element is among its competing phases.", "r²SCAN can give a metal moments that are too large, or that the real one lacks, and can choose the wrong order."], "caution": "The crystal's structure or ground state is in some doubt; see the notes after the results.", "structure": {"cell": {"a": 10.228, "b": 4.234, "c": 8.598, "beta": 108.3}, "sites": [["Y", "4i", 0.112, 0, 0.3807], ["Y", "4i", 0.2319, 0, 0.8366], ["Co", "4i", 0.4211, 0, 0.3746], ["Co", "4i", 0.4689, 0, 0.131], ["Ga", "2a", 0, 0, 0]], "relaxed_in": "r²SCAN", "starting_structure": "a calculated one from the Materials Project"}, "values": {"resistivity_300K_microohm_cm": null}, "ground_state": {"method": "r²SCAN", "program": "dft", "energy_above_hull_meV_per_atom": 56, "magnetic_order": "ferromagnetic", "kind_of_order_is_decided_in_this_method": false}, "notes_on_the_results": {"notes": ["No value is given. PBEsol loses its moments, so the response would be of another state than the ground state's. Either state may be the real one.", "The remaining notes are on the crystal's structure and ground state.", "The magnetic order is undecided, since the lowest states are too close to rank with confidence."]}, "run_times": {"this_property": ["PBEsol single point, 2 runs (9 atoms): 8 s (60 k-points, spin-polarised) and 24 s (576 k-points) on 4 vCPUs (AMD EPYC).", "PBEsol single point (9 atoms, 576 k-points, spin-polarised): 27 s on 16 vCPUs (Intel Xeon).", "PBEsol relaxation (9 atoms, 240 k-points, spin-polarised, 9 steps): 27 s on 16 vCPUs (AMD EPYC).", "Together these used 17 vCPU-minutes."]}}